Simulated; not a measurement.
{"formula": "CeNI", "space_group": "P4/nmm", "property": "band gap", "method": {"name": "HSE06, without phonons or spin–orbit coupling, but for the values that name the coupling", "program": "dft", "known_error": "In our three tests on gaps that end in an empty f level, HSE06 without spin–orbit coupling lay 0 to 1.1 eV above the measured optical gap."}, "notes": ["The change that spin–orbit coupling makes to the gap is from HSE06 made self-consistent with it."], "values": {"band_gap_eV": 2.22, "gap_type": "direct", "valence_top_at": "Γ", "conduction_bottom_at": "Γ", "least_direct_gap_eV": 2.22, "band_gap_with_spin_orbit_eV": 1.88, "least_direct_gap_with_spin_orbit_eV": 1.88}, "structure": {"origin_choice": 2, "cell": {"a": 3.997, "c": 9.188}, "sites": [["Ce", "2c", 0.25, 0.25, 0.1205], ["N", "2a", 0.75, 0.25, 0], ["I", "2c", 0.25, 0.25, 0.6694]], "relaxed_in": "r²SCAN+rVV10", "starting_structure": "a calculated one from the Alexandria database"}, "ground_state": {"method": "r²SCAN+rVV10", "program": "dft", "energy_above_hull_meV_per_atom": 0, "band_gap_eV": 1.37, "band_gap_with_spin_orbit_eV": 1.08, "magnetic_order": "none"}, "run_times": {"this_property": ["HSE06 single point with band energies, 2 runs (6 atoms): 13 s (36 k-points, bands at 1 k-point) and 1.7 min (147 k-points, bands at 9 k-points) on 16 vCPUs (Intel Xeon).", "HSE06+SOC single point with band energies (6 atoms, 36 k-points, bands at 1 k-point): 1.9 min on 16 vCPUs (Intel Xeon).", "Together these used 61 vCPU-minutes."]}}